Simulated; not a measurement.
{"formula": "C5H7I3N2", "space_group": "P-1", "property": "band gap", "method": {"name": "HSE06, without phonons or spin–orbit coupling, but for the values that name the coupling", "program": "dft", "known_error": ""}, "notes": ["HSE06's band edges were sought on its k-mesh, at points where the ground state's bands lie at or near their edges, and where its own levels pointed to a narrower gap. So a place that symmetry doesn't fix is usually taken from those bands, and is only rough.", "The change that spin–orbit coupling makes to the gap is from HSE06 made self-consistent with it.", "Coordinates of k are in the reciprocal axes of the conventional cell."], "structure": {"cell": {"a": 8.074, "b": 8.908, "c": 9.164, "alpha": 118.05, "beta": 91.47, "gamma": 109.59}, "sites": [["C", "2i", 0.0356, 0.1025, 0.3234], ["C", "2i", 0.0488, 0.815, 0.0272], ["C", "2i", 0.1016, 0.0758, 0.7477], ["C", "2i", 0.1751, 0.1315, 0.2444], ["C", "2i", 0.1844, 0.9856, 0.0945], ["H", "2i", 0.0278, 0.2135, 0.4399], ["H", "2i", 0.0414, 0.6936, 0.9118], ["H", "2i", 0.1876, 0.3417, 0.9477], ["H", "2i", 0.2796, 0.2693, 0.2993], ["H", "2i", 0.2552, 0.0145, 0.5732], ["H", "2i", 0.2952, 1.0059, 0.0326], ["H", "2i", 0.3372, 0.246, 0.7324], ["N", "2i", 0.0901, 0.2115, 0.8954], ["N", "2i", 0.2399, 0.1169, 0.6778], ["I", "2i", 0.2481, 0.6966, 0.3137], ["I", "2i", 0.3141, 0.6576, 0.6071], ["I", "2i", 0.4103, 0.6265, 0.9021]], "relaxed_in": "r²SCAN+rVV10", "starting_structure": "a measured one from the Crystallography Open Database"}, "values": {"band_gap_eV": 2.34, "gap_type": "indirect", "valence_top_at": "Γ", "conduction_bottom_at": "zone-boundary point k = (0, 0.5, −0.5)", "least_direct_gap_eV": 2.5, "least_direct_gap_at": "near k = (0, 0.43, −0.42)", "band_gap_with_spin_orbit_eV": 2.22, "least_direct_gap_with_spin_orbit_eV": 2.32}, "ground_state": {"method": "r²SCAN+rVV10", "program": "dft", "energy_above_hull_meV_per_atom": 168, "band_gap_eV": 1.75, "band_gap_with_spin_orbit_eV": 1.64, "magnetic_order": "none"}, "run_times": {"this_property": ["HSE06 single point with band energies (34 atoms, 3×3×3 k-mesh, bands at 12 k-points): 43 s on 32 vCPUs (Intel Xeon).", "HSE06 single point with band energies (34 atoms, 8 k-points, bands at 4 k-points): 16 s on 16 vCPUs (AMD EPYC).", "HSE06+SOC single point with band energies (34 atoms, 8 k-points, bands at 4 k-points): 2.3 min on 32 vCPUs (Intel Xeon).", "Together these used 1.7 vCPU-hours."]}}